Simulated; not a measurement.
{"formula": "LaFe2Ga9", "space_group": "P6/mmm", "property": "magnetic ground state among collinear orders", "method": {"name": "r²SCAN", "program": "dft", "known_error": "On metals of V to Ni other than oxides and halides in our tests, it told rightly whether a magnet has a net moment or is an antiferromagnet in 82 of 96, made strong magnets' net moments 14% too large on average, and gave moments to 13 of 22 that have no magnetic order. Its competing phases and elements may have used any of our builds. Put on one zero, their energies agreed within 0.13 meV per atom in nine of ten, but about one magnetic run in fifty ended in another state."}, "notes": ["The moments are spins alone, and a site's is that within a sphere whose radius is about 0.4 of its atom's shortest bond.", "r²SCAN puts the magnetic metals Cr, Fe and Co too low in energy beside many of their compounds, so one that has been made can seem unstable, most of all where that element is among its competing phases.", "Plain r²SCAN's moments in the antiferromagnetic metals that we tested were about right where the measured ones are large, but 1 to 2 μB too high where those are about 2 μB or less. Plain r²SCAN also gives moments, small or large, to many metals that have no magnetic order."], "values": {"magnetic_order": "antiferromagnetic", "kind_of_order_is_decided_in_this_method": true, "net_moment_μB_per_formula_unit": 0.0, "site_moments_μB": {"La": [0.1, -0.1], "Fe": [1.2, -1.2]}}, "structure": {"cell": {"a": 7.856, "c": 3.852}, "sites": [["La", "1a", 0, 0, 0], ["Fe", "2c", "1/3", "2/3", 0], ["Ga", "3f", 0.5, 0, 0], ["Ga", "6m", 0.208, 0.416, 0.5]], "relaxed_in": "r²SCAN", "starting_structure": "a calculated one from the Alexandria database"}, "ground_state": {"method": "r²SCAN", "program": "dft", "energy_above_hull_meV_per_atom": 69}, "notes_on_the_results": {"notes": ["Spins are opposed in all of the Fe–Fe pairs at 3.85 Å and in none at 4.54 Å. The spins form alternating (001) layers, 3.9 Å apart.", "This is the lowest state found from seven collinear starts. With the two compared states relaxed and with the full k-points, this state lies 43 meV per Fe below parallel spins."]}}